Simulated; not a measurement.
{"formula": "WRh6Sb", "space_group": "P4/mmm", "property": "Mössbauer parameters", "of": {"nucleus": "121Sb"}, "method": {"name": "r²SCAN", "program": "dft", "known_error": "In our tests its isomer shifts missed 16 measured ones by 0.5 mm/s on average, and its quadrupole couplings missed 83 measured ones of various elements, three of them Sb's, by 10% in the median."}, "notes": ["The parameters are for atoms at rest. Velocities are for the γ ray of 37.13 keV. The coupling is eQVzz, for the ground level's tabulated quadrupole moment Q of −543 mb (Stone, IAEA, INDC(NDS)-0833, 2021).", "The isomer shift is against InSb, from the density at the nucleus by a straight line that is fitted to the measured shifts of 16 sites. In our tests that line put InSb itself at +0.47 mm/s, and not at zero. How well it ranks similar crystals hasn't been tested.", "Spin–orbit coupling is left out, which can move the gradients at and beside W and Sb. In our tests it moved some heavy elements' by next to nothing, and Bi's in Bi₂Se₃ by over half."], "structure": {"cell": {"a": 3.869, "c": 7.808}, "sites": [["W", "1a", 0, 0, 0], ["Rh", "1c", 0.5, 0.5, 0], ["Rh", "1d", 0.5, 0.5, 0.5], ["Rh", "4i", 0, 0.5, 0.2359], ["Sb", "1b", 0, 0, 0.5]], "relaxed_in": "r²SCAN", "starting_structure": "a guess, made by putting other elements into another crystal's structure, and relaxing or resizing it with learned potentials"}, "values": {"sites": {"Sb": {"isomer_shift_mm_per_s": 1.96, "quadrupole_coupling_mm_per_s": -2.75, "Vzz_1e21_V_per_m2": 6.26, "asymmetry": 0, "Vzz_axis": "along c"}}}, "ground_state": {"method": "r²SCAN", "program": "dft", "energy_above_hull_meV_per_atom": 0, "magnetic_order": "none"}, "notes_on_the_results": {"notes": ["By Löwdin's projections, Sb's valence shell holds 1.55 s and 3.22 p electrons, of which the p orbital along the axis of Vzz holds 1.06 electrons, and the two across it 1.08 each on average. These counts move charge from anions to cations, so they compare only between sites with like neighbours, and to about 0.03 electron. In our tests an imbalance of under 0.2 electron followed the gradient poorly. In a few test crystals an s electron was worth about −19 mm/s of shift, and a p electron +1."]}, "run_times": {"this_property": ["r²SCAN single point with electric field gradients (8 atoms, 3,388 k-points): 16 s on 16 vCPUs (AMD EPYC).", "r²SCAN single point with electric field gradients (8 atoms, 1,568 k-points): 27 s on 4 vCPUs (AMD EPYC).", "r²SCAN single point (8 atoms, 810 k-points): 24 s on 4 vCPUs (AMD EPYC).", "Together these used 7.7 vCPU-minutes."]}}